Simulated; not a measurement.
{"series": "Guests as interstitials at the coincidence interface of B20 CoSi(001) with TiN(001)", "what_changes": "the guest", "about": "These values are gathered from the members' own records, and the series may have further members that aren't given here. A pair of members is compared in the methods that have both. The methods disagree on it if two put it in opposite orders, each by more than any stated margin, and it's otherwise too close to tell if one is within that margin. Signs are counted likewise. A percentage is null where the mean size is within the margin. Agreement between methods doesn't show that they're right.", "quantities": [{"quantity": "segregation energy, in eV: the guest's lowest form at the interface less its lowest in the bulk, so negative where it's bound", "methods_and_checks": ["r²SCAN relaxations, from a learned potential's search, with the other methods as single points on those structures, scaled to their own lattices. They're at 0 K, with one guest in a small periodic cell. A guest is kept to its named sort of site, in the bulk too, though it may prefer another. In our tests on 6 cases at interfaces, twice the area moved the lowest segregation energy by 0.04 eV on average (8% of the mean size, and at most 0.11 eV), and the change in the work of separation by 0.07 eV on average (8% of the mean size, and at most 0.18 eV). Harder searches on other potentials found a form over 0.05 eV lower, in the bulk or at the interface, in none of 20 random cases, and on the faces in 4 of 20. None of those tests had a compound wire or SiO2. An added guest in a conducting compound has many forms. Too few measurements could be compared to pass or fail our segregation energies at interfaces. Against the only one, a loosely measured enthalpy at Al's interface with Al₂O₃, r²SCAN bound the guest too weakly, by 57% of the measured size."], "members": [{"member": "H as an interstitial", "note": "r²SCAN gives CoSi moments here that are probably that functional's error, and which have moved its values at such interfaces by up to about 30%. So the other methods are the better guide. In r²SCAN, at the interface, the cell without the guest is magnetic, which may be an artefact.", "r²SCAN": -0.74, "PBEsol": -0.65, "RPBE": -0.66}, {"member": "C as an interstitial", "note": "r²SCAN gives CoSi moments here that are probably that functional's error, and which have moved its values at such interfaces by up to about 30%. So the other methods are the better guide. In r²SCAN, at the interface, the cell without the guest is magnetic, which may be an artefact.", "r²SCAN": -3.05, "PBEsol": -3.1, "RPBE": -2.75}, {"member": "N as an interstitial", "note": "r²SCAN gives CoSi moments here that are probably that functional's error, and which have moved its values at such interfaces by up to about 30%. So the other methods are the better guide. In r²SCAN, at the interface, the cell without the guest is magnetic, which may be an artefact.", "r²SCAN": -3.18, "PBEsol": -3.12, "RPBE": -2.99}, {"member": "O as an interstitial", "note": "r²SCAN gives CoSi moments here that are probably that functional's error, and which have moved its values at such interfaces by up to about 30%. So the other methods are the better guide. In r²SCAN, in the perfect crystal, the final single point has forces of up to 0.46 eV/Å, so the form may lie somewhat lower. In r²SCAN, at the interface, the final single point has forces of up to 0.53 eV/Å, so the form may lie somewhat lower. In r²SCAN, at the interface, the cell without the guest is magnetic, which may be an artefact. In PBEsol, at the interface, there's no value. Another form or spin state lies over 0.05 eV below r²SCAN's lowest there, in that method.", "r²SCAN": -3.59, "RPBE": -3.33}, {"member": "F as an interstitial", "note": "r²SCAN gives CoSi moments here that are probably that functional's error, and which have moved its values at such interfaces by up to about 30%. So the other methods are the better guide. In r²SCAN, in the perfect crystal, the final single point has forces of up to 0.46 eV/Å, so the form may lie somewhat lower. In r²SCAN, at the interface, the final single point has forces of up to 0.28 eV/Å, so the form may lie somewhat lower. In r²SCAN, at the interface, the cell without the guest is magnetic, which may be an artefact.", "r²SCAN": -4.61, "PBEsol": -4.65, "RPBE": -4.41}], "agreement": {"margin": 0.05, "all methods": {"on_each_member's_sign": {"agree": 5, "disagree": 0}, "on_each_pair's_order": {"agree": 9, "disagree": 0, "too_close_to_tell": 1}}, "RPBE against r²SCAN": {"on_each_member's_sign": {"agree": 5, "disagree": 0}, "on_each_pair's_order": {"agree": 10, "disagree": 0}, "mean_difference": 0.206, "mean_absolute_difference_as_percent_of_the_mean_size": 6.8, "mean_absolute_difference_in_changes_between_members_as_percent_of_their_mean_size": 6.2}, "PBEsol against r²SCAN": {"on_each_member's_sign": {"agree": 4, "disagree": 0}, "on_each_pair's_order": {"agree": 5, "disagree": 0, "too_close_to_tell": 1}, "mean_difference": 0.015, "mean_absolute_difference_as_percent_of_the_mean_size": 2.1, "mean_absolute_difference_in_changes_between_members_as_percent_of_their_mean_size": 4.4}}}, {"quantity": "change in the ideal work of separation, in eV for each guest, when the interface is parted into two free faces, with the guest on the face of the wire", "methods_and_checks": ["r²SCAN relaxations, from a learned potential's search, with the other methods as single points on those structures, scaled to their own lattices. They're at 0 K, with one guest in a small periodic cell. A guest is kept to its named sort of site, in the bulk too, though it may prefer another. In our tests on 6 cases at interfaces, twice the area moved the lowest segregation energy by 0.04 eV on average (8% of the mean size, and at most 0.11 eV), and the change in the work of separation by 0.07 eV on average (8% of the mean size, and at most 0.18 eV). Harder searches on other potentials found a form over 0.05 eV lower, in the bulk or at the interface, in none of 20 random cases, and on the faces in 4 of 20. None of those tests had a compound wire or SiO2. An added guest in a conducting compound has many forms. This sort missed its lab check, of the sign of a guest's effect on adhesion. With the guest in the lowest form that counted on either face, r²SCAN (in some cases r²SCAN+rVV10) had the right sign in 12 of 13 cases where it lowers a measured adhesion, and in 6 of 11 where it raises one (3 of 11 before we found values on oxides' faces unsound, and stopped counting them). With the guest kept on the wire's face those were 9 of 13 and 9 of 11. Most of the measurements are loose, and a bare face can be far more reactive than a real one."], "members": [{"member": "H as an interstitial", "note": "r²SCAN gives CoSi moments here that are probably that functional's error, and which have moved its values at such interfaces by up to about 30%. So the other methods are the better guide. In r²SCAN, at the interface, the cell without the guest is magnetic, which may be an artefact. In r²SCAN and RPBE, on the faces, the cell without the guest is magnetic, which may be an artefact.", "r²SCAN": -0.56, "PBEsol": -0.33, "RPBE": -0.41}, {"member": "C as an interstitial", "note": "r²SCAN gives CoSi moments here that are probably that functional's error, and which have moved its values at such interfaces by up to about 30%. So the other methods are the better guide. In r²SCAN, at the interface, the cell without the guest is magnetic, which may be an artefact. In r²SCAN and RPBE, on the faces, the cell without the guest is magnetic, which may be an artefact.", "r²SCAN": 0.36, "PBEsol": 0.45, "RPBE": 0.29}, {"member": "N as an interstitial", "note": "r²SCAN gives CoSi moments here that are probably that functional's error, and which have moved its values at such interfaces by up to about 30%. So the other methods are the better guide. In r²SCAN, at the interface, the cell without the guest is magnetic, which may be an artefact. In r²SCAN and RPBE, on the faces, the cell without the guest is magnetic, which may be an artefact.", "r²SCAN": 0.03, "PBEsol": 0.33, "RPBE": 0.19}, {"member": "O as an interstitial", "note": "r²SCAN gives CoSi moments here that are probably that functional's error, and which have moved its values at such interfaces by up to about 30%. So the other methods are the better guide. In r²SCAN, in the perfect crystal, the final single point has forces of up to 0.46 eV/Å, so the form may lie somewhat lower. In r²SCAN, at the interface, the final single point has forces of up to 0.53 eV/Å, so the form may lie somewhat lower. In r²SCAN, at the interface, the cell without the guest is magnetic, which may be an artefact. In PBEsol, at the interface, there's no value. Another form or spin state lies over 0.05 eV below r²SCAN's lowest there, in that method. In r²SCAN and RPBE, on the faces, the cell without the guest is magnetic, which may be an artefact.", "r²SCAN": -0.47, "RPBE": -0.63}, {"member": "F as an interstitial", "note": "r²SCAN gives CoSi moments here that are probably that functional's error, and which have moved its values at such interfaces by up to about 30%. So the other methods are the better guide. In r²SCAN, in the perfect crystal, the final single point has forces of up to 0.46 eV/Å, so the form may lie somewhat lower. In r²SCAN, at the interface, the final single point has forces of up to 0.28 eV/Å, so the form may lie somewhat lower. In r²SCAN, at the interface, the cell without the guest is magnetic, which may be an artefact. In r²SCAN and RPBE, on the faces, the cell without the guest is magnetic, which may be an artefact.", "r²SCAN": -1.83, "PBEsol": -2.02, "RPBE": -2.09}], "agreement": {"margin": 0.05, "all methods": {"on_each_member's_sign": {"agree": 4, "disagree": 0, "too_close_to_tell": 1}, "on_each_pair's_order": {"agree": 9, "disagree": 1}}, "RPBE against r²SCAN": {"on_each_member's_sign": {"agree": 4, "disagree": 0, "too_close_to_tell": 1}, "on_each_pair's_order": {"agree": 9, "disagree": 1}, "mean_difference": -0.036, "mean_absolute_difference_as_percent_of_the_mean_size": 24.6, "mean_absolute_difference_in_changes_between_members_as_percent_of_their_mean_size": 23.1}, "PBEsol against r²SCAN": {"on_each_member's_sign": {"agree": 3, "disagree": 0, "too_close_to_tell": 1}, "on_each_pair's_order": {"agree": 6, "disagree": 0}, "mean_difference": 0.108, "mean_absolute_difference_as_percent_of_the_mean_size": 29.1, "mean_absolute_difference_in_changes_between_members_as_percent_of_their_mean_size": 22.5}}}, {"quantity": "change in the ideal work of separation, in eV for each guest, when the interface is parted into two free faces, with the guest on the face of the other material", "methods_and_checks": ["r²SCAN relaxations, from a learned potential's search, with the other methods as single points on those structures, scaled to their own lattices. They're at 0 K, with one guest in a small periodic cell. A guest is kept to its named sort of site, in the bulk too, though it may prefer another. In our tests on 6 cases at interfaces, twice the area moved the lowest segregation energy by 0.04 eV on average (8% of the mean size, and at most 0.11 eV), and the change in the work of separation by 0.07 eV on average (8% of the mean size, and at most 0.18 eV). Harder searches on other potentials found a form over 0.05 eV lower, in the bulk or at the interface, in none of 20 random cases, and on the faces in 4 of 20. None of those tests had a compound wire or SiO2. An added guest in a conducting compound has many forms. This sort missed its lab check, of the sign of a guest's effect on adhesion. With the guest in the lowest form that counted on either face, r²SCAN (in some cases r²SCAN+rVV10) had the right sign in 12 of 13 cases where it lowers a measured adhesion, and in 6 of 11 where it raises one (3 of 11 before we found values on oxides' faces unsound, and stopped counting them). With the guest kept on the wire's face those were 9 of 13 and 9 of 11. Most of the measurements are loose, and a bare face can be far more reactive than a real one."], "members": [{"member": "H as an interstitial", "note": "r²SCAN gives CoSi moments here that are probably that functional's error, and which have moved its values at such interfaces by up to about 30%. So the other methods are the better guide. In r²SCAN, at the interface, the cell without the guest is magnetic, which may be an artefact. In r²SCAN and RPBE, on the faces, the cell without the guest is magnetic, which may be an artefact.", "r²SCAN": -0.04, "PBEsol": 0.36, "RPBE": 0.09}, {"member": "C as an interstitial", "note": "r²SCAN gives CoSi moments here that are probably that functional's error, and which have moved its values at such interfaces by up to about 30%. So the other methods are the better guide. In r²SCAN, at the interface, the cell without the guest is magnetic, which may be an artefact. In r²SCAN and RPBE, on the faces, the cell without the guest is magnetic, which may be an artefact.", "r²SCAN": 0.9, "PBEsol": 1.26, "RPBE": 1.06}, {"member": "N as an interstitial", "note": "r²SCAN gives CoSi moments here that are probably that functional's error, and which have moved its values at such interfaces by up to about 30%. So the other methods are the better guide. In r²SCAN, at the interface, the cell without the guest is magnetic, which may be an artefact. In r²SCAN and RPBE, on the faces, the cell without the guest is magnetic, which may be an artefact.", "r²SCAN": 1.55, "PBEsol": 1.51, "RPBE": 1.37}, {"member": "O as an interstitial", "note": "r²SCAN gives CoSi moments here that are probably that functional's error, and which have moved its values at such interfaces by up to about 30%. So the other methods are the better guide. In r²SCAN, in the perfect crystal, the final single point has forces of up to 0.46 eV/Å, so the form may lie somewhat lower. In r²SCAN, at the interface, the final single point has forces of up to 0.53 eV/Å, so the form may lie somewhat lower. In r²SCAN, at the interface, the cell without the guest is magnetic, which may be an artefact. In PBEsol, at the interface, there's no value. Another form or spin state lies over 0.05 eV below r²SCAN's lowest there, in that method. In r²SCAN and RPBE, on the faces, the cell without the guest is magnetic, which may be an artefact.", "r²SCAN": -0.96, "RPBE": -1.15}, {"member": "F as an interstitial", "note": "r²SCAN gives CoSi moments here that are probably that functional's error, and which have moved its values at such interfaces by up to about 30%. So the other methods are the better guide. In r²SCAN, in the perfect crystal, the final single point has forces of up to 0.46 eV/Å, so the form may lie somewhat lower. In r²SCAN, at the interface, the final single point has forces of up to 0.28 eV/Å, so the form may lie somewhat lower. In r²SCAN, at the interface, the cell without the guest is magnetic, which may be an artefact. In r²SCAN and RPBE, on the faces, the cell without the guest is magnetic, which may be an artefact.", "r²SCAN": -2.55, "PBEsol": -2.37, "RPBE": -2.56}], "agreement": {"margin": 0.05, "all methods": {"on_each_member's_sign": {"agree": 4, "disagree": 0, "too_close_to_tell": 1}, "on_each_pair's_order": {"agree": 10, "disagree": 0}}, "RPBE against r²SCAN": {"on_each_member's_sign": {"agree": 4, "disagree": 0, "too_close_to_tell": 1}, "on_each_pair's_order": {"agree": 10, "disagree": 0}, "mean_difference": -0.018, "mean_absolute_difference_as_percent_of_the_mean_size": 11.2, "mean_absolute_difference_in_changes_between_members_as_percent_of_their_mean_size": 10.0}, "PBEsol against r²SCAN": {"on_each_member's_sign": {"agree": 3, "disagree": 0, "too_close_to_tell": 1}, "on_each_pair's_order": {"agree": 6, "disagree": 0}, "mean_difference": 0.225, "mean_absolute_difference_as_percent_of_the_mean_size": 19.4, "mean_absolute_difference_in_changes_between_members_as_percent_of_their_mean_size": 11.3}}}]}